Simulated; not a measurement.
{"formula": "LaPd5As", "space_group": "P4/mmm", "property": "band gap", "method": {"name": "HSE06, without phonons or spin–orbit coupling", "program": "dft", "known_error": "In our tests HSE06 closed several narrow gaps, of up to 0.3 eV, and an optical one of 0.75 eV. A zero can also be false where the real crystal has a lower symmetry."}, "structure": {"cell": {"a": 4.163, "c": 7.198}, "sites": [["La", "1a", 0, 0, 0], ["Pd", "1c", 0.5, 0.5, 0], ["Pd", "4i", 0, 0.5, 0.2983], ["As", "1d", 0.5, 0.5, 0.5]], "relaxed_in": "r²SCAN", "starting_structure": "a calculated one from the Alexandria database"}, "values": {"band_gap_eV": 0.0}, "ground_state": {"method": "r²SCAN", "program": "dft", "energy_above_hull_meV_per_atom": 59, "band_gap_eV": 0.0, "magnetic_order": "none"}, "run_times": {"this_property": ["HSE06 single point with band energies (7 atoms, 128 k-points, bands at 5 k-points): 22 s on 16 vCPUs (AMD EPYC)."]}}